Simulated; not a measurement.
{"conductor": "CoSi2 (fluorite)", "grain_boundary": "asymmetric 61.9° boundary (1 -5 5)/(-7 -1 1) (Σ17)", "guest": "O", "series": ["One O atom in each repeat of the asymmetric 61.9° boundary (1 -5 5)/(-7 -1 1) (Σ17) of CoSi2 (fluorite)"], "method_of_the_energies": "Plane-wave PAW DFT in our DFT code, at 0 K, without vibrations or spin–orbit coupling. The periodic cell has 236 atoms, and two boundaries about 15 Å apart, which an inversion makes alike. r²SCAN relaxed its atoms (to 0.015 eV/Å, on a coarser mesh, and without the program's test for saddles) and its third vector. The energies are single points on a mesh of 20 k-points in the whole zone, in a single layer along the normal, with a Gaussian smearing of 0.15 eV extrapolated to none, and with the search for lower electronic states on. Those in PBEsol and RPBE are on r²SCAN's structures, scaled evenly to each method's own bulk volume. The plane waves fade out smoothly around 540 eV in r²SCAN, 510 eV in PBEsol and 510 eV in RPBE. The segregation energy is the cost of moving the guest to the boundary from the perfect crystal, so a negative one favours the boundary. In the perfect crystal the guest is taken as an added atom, and has the lowest of 3 forms that r²SCAN relaxed, in holes that a learned potential proposed, or from starts based on forms that our separate searches had found in other cells. That cell is fixed, and has 144 sites and 80 k-points. Any of the host's formula units that are gained or lost count at the bulk's energy. The clean boundary has the same cutoffs and k-points.", "method_of_the_resistance": "Landauer transmission at zero bias between two semi-infinite perfect crystals, from plane-wave PAW DFT in our DFT code, in r²SCAN, PBEsol and LAK (the meta-GGA of Lebeda, Aschebrock and Kümmel), all on one structure. The junction's potential comes from a slab of 358 atoms, with about 15 Å or more of each crystal, k-points that span 38 Å or more, a Gaussian smearing of 0.1 eV and no search for lower electronic states. Each crystal's potential comes from a bulk run of its own. The plane waves fade out smoothly around 540 eV in r²SCAN, 510 eV in PBEsol and 570 eV in LAK. The conductance per area, G, is averaged over the electrons' energies at 300 K, with the atoms at rest, and is summed over 58 inequivalent k-points in r²SCAN, on a fixed mesh of 14×8. With G₁ and G₂ the perfect crystals' ballistic conductances, the specific resistance is 1/G − (1/G₁ + 1/G₂)/2, a formula that takes the arriving electrons' directions to be randomised. 1 fΩ m² is 10⁻¹⁵ Ω m². The junction is one boundary of the periodic cell, cut midway to the next on each side, and not relaxed again. The program's second, refined self-consistent run was left out.", "structure_found_by": "The clean boundary is the lowest that r²SCAN relaxed after a search on learned potentials. The learned potential PET-MAD relaxed one O atom in each of 222 of the boundary's holes, which gave 77 unlike sites that lie within 4 Å of its plane and beside a disturbed atom. This series takes that potential's three lowest, and others spread evenly over its ranks. This one was number 11 from the lowest, and r²SCAN relaxed it, with no annealing. The guests repeat with the cell.", "tests": "For three lone O and C atoms at such boundaries in Ru and Cu, finer meshes at the boundary changed the segregation energy by at most 0.025 eV (2.5%). A finer sum over k-points, with 15 Å of each crystal in place of 11, changed the added resistance by at most 3% of itself. Thicker grains weren't tested with a guest. Without one, grains about 1.7 times as thick changed the resistance by 7% in MoSi2, by 4% in Cu and by under 2% in seven other conductors. On 15 ordered grain boundaries in 11 conductors, 25 Å of each crystal in the slab changed the resistance by at most 0.5%. As a second code, SIESTA with TBtrans repeated 21 of our smaller general boundaries and faults in PBEsol, on the same structures and by the same formula. Of those, 9 had guests, and all were drawn at random. Our DFT code's whole resistance differed from SIESTA's by a median 0.9%, and by at most 19%.", "lab_check": "We found no usable measurement of what a known amount of an impurity adds to a boundary's resistance. On elemental metals' clean boundaries this method missed its lab check, as in earlier studies, since real polycrystals resisted up to several times as much. These energies haven't been compared with measurements.", "geometry": {"chosen": "At random, from the boundaries with unlike planes on the two sides that fit a small periodic cell, are turned by over 15° and lie over 10° from a symmetric one, leaving out those near Σ3 to Σ11. It stands for a general boundary, but isn't a draw from a real film's.", "lower grain": {"plane": "(1 -5 5)", "along_x": "[0 -1 -1]"}, "upper grain": {"plane": "(-7 -1 1)", "along_x": "[0 -1 -1]"}, "disorientation_deg": 61.9, "that_smallest_equivalent_rotation's_axis_from_the_boundary's_normal_deg": 37, "sigma": 17, "largest_strain_of_either_grain_in_the_plane_percent": 0.0, "r²SCAN_lattice_constants_A": [5.316, 5.316, 5.316]}, "doubts": ["Some of these results are doubtful; see the notes after them."], "guests_per_nm2": 0.99, "segregation_energy_eV": {"r²SCAN": -0.41, "PBEsol": -0.35, "RPBE": -0.46}, "resistance": {"r²SCAN": {"specific_resistance_fOhm_m2": 2.95, "conductance_per_fOhm_m2": 0.238, "perfect_crystal's_ballistic_conductance_per_fOhm_m2": {"lower grain": 0.8, "upper grain": 0.792}, "percent_of_channels_reflected": {"lower grain": 70.3, "upper grain": 69.9}, "percent_that_must_reflect_for_want_of_a_channel_at_the_same_wavevector_of_this_cell": {"lower grain": 6.0, "upper grain": 5.0}, "change_in_the_resistance_on_every_other_k_point_percent": 2.0}, "PBEsol": {"specific_resistance_fOhm_m2": 2.84, "conductance_per_fOhm_m2": 0.2449, "perfect_crystal's_ballistic_conductance_per_fOhm_m2": {"lower grain": 0.806, "upper grain": 0.801}, "percent_of_channels_reflected": {"lower grain": 69.6, "upper grain": 69.4}, "percent_that_must_reflect_for_want_of_a_channel_at_the_same_wavevector_of_this_cell": {"lower grain": 6.0, "upper grain": 5.0}, "change_in_the_resistance_on_every_other_k_point_percent": 2.6}, "LAK": {"specific_resistance_fOhm_m2": 3.07, "conductance_per_fOhm_m2": 0.2305, "perfect_crystal's_ballistic_conductance_per_fOhm_m2": {"lower grain": 0.796, "upper grain": 0.784}, "percent_of_channels_reflected": {"lower grain": 71.0, "upper grain": 70.6}, "percent_that_must_reflect_for_want_of_a_channel_at_the_same_wavevector_of_this_cell": {"lower grain": 6.0, "upper grain": 5.0}, "change_in_the_resistance_on_every_other_k_point_percent": 1.3}}, "its_range_across_methods_as_percent_of_their_mean": 7.9, "resistivity_that_one_such_boundary_across_a_line_every_10_nm_would_add_uOhm_cm": {"r²SCAN": 29.5, "PBEsol": 28.4, "LAK": 30.7}, "the_clean_boundary": {"r²SCAN_energy_J_m2": 1.13, "specific_resistance_fOhm_m2": {"r²SCAN": 2.97, "PBEsol": 2.86, "LAK": 3.09}}, "added_resistance": {"fOhm_m2": {"r²SCAN": -0.02, "PBEsol": -0.02, "LAK": -0.02}, "as_percent_of_the_clean": {"r²SCAN": -0.7, "PBEsol": -0.7, "LAK": -0.5}, "agreement": "It's within our margin of 1.5% in every method.", "fOhm_m2_on_every_other_k_point": {"r²SCAN": -0.01, "PBEsol": 0.0, "LAK": -0.01}}, "the_boundary": {"about": "In r²SCAN, against the perfect crystal with as many atoms. An atom is disturbed if its dozen or so nearest neighbours lie, as a root mean square, over 0.23 Å from their places on either side, where one of the wrong element counts as missing. Those counts, the distances and the holes are of the host's atoms alone. A guest's neighbours reach to 1.25 times its shortest bond to another element, allowing for the atoms' sizes.", "guests": [{"height_over_the_boundary's_plane_A": 0.2, "neighbours_A": [["Si", 1.64], ["Si", 1.65], ["Co", 1.99]], "Voronoi_volume_A3": 12.5}], "the_guest_in_the_bulk": {"sort": "an added atom, 1.0 Å from a site of Co, which leaves 1 Co over 1 Å from any site", "neighbours_A": [["Si", 1.73], ["Si", 1.73]], "Voronoi_volume_A3": 12.9}, "farthest_that_a_host_atom_moved_A": 0.47, "with_the_guests": {"repeat's_area_A2": 100.9, "excess_volume_A3_per_A2": 0.25, "disturbed_atoms_per_nm2": 66.4, "thickness_of_their_layer_A": 9.2, "change_in_pairs_within_2.48_A_per_nm2": {"Si–Si": 9.9, "Si–Co": -21.8, "Co–Co": 0.0}, "shortest_distances_A": {"Si–Si": {"here": 2.28, "in_the_bulk": 2.66}, "Si–Co": {"here": 2.15, "in_the_bulk": 2.3}, "Co–Co": {"here": 2.55, "in_the_bulk": 3.76}}, "roomiest_hole's_distance_to_its_atoms_A": {"here": 2.34, "in_the_bulk": 2.3}}, "clean": {"repeat's_area_A2": 100.9, "excess_volume_A3_per_A2": 0.18, "disturbed_atoms_per_nm2": 66.4, "thickness_of_their_layer_A": 9.1, "change_in_pairs_within_2.48_A_per_nm2": {"Si–Si": 5.9, "Si–Co": -12.9, "Co–Co": 0.0}, "shortest_distances_A": {"Si–Si": {"here": 2.29, "in_the_bulk": 2.66}, "Si–Co": {"here": 2.17, "in_the_bulk": 2.3}, "Co–Co": {"here": 2.54, "in_the_bulk": 3.76}}, "roomiest_hole's_distance_to_its_atoms_A": {"here": 2.3, "in_the_bulk": 2.3}}}, "structure": {"repeat_in_the_plane_A": [[7.5173, 0.0, 0.0], [1.8793, 13.4211, 0.0]], "lower_crystal": {"fills_the_heights_below_A": 0.0, "vectors_A": [[-3.7586, 0.0, 0.0], [-1.8793, -13.4211, 0.0], [0.0, 5.2632, 0.7443]], "atoms_A": [["Co", 3.759, 10.79, -0.372], ["Si", 1.879, 12.105, -0.186], ["Si", -1.879, 14.737, 0.186]]}, "atoms_between_A": [["Si", 7.52, 1.315, 0.23], ["Si", 3.758, 1.32, 0.233], ["Co", 1.88, 2.682, 0.434], ["Co", 5.64, 2.676, 0.437], ["Si", 7.516, 4.01, 0.726], ["Si", 3.76, 4.008, 0.73], ["Si", 7.522, 6.591, 0.973], ["Si", 3.768, 6.586, 0.976], ["Co", 5.644, 7.916, 1.003], ["Co", 1.888, 7.907, 1.005], ["Si", 3.766, 9.22, 1.241], ["Si", 7.528, 9.217, 1.241], ["Si", 7.523, 11.747, 1.663], ["Si", 3.767, 11.743, 1.664], ["Co", 5.638, 13.052, 1.863], ["Co", 1.883, 13.051, 1.874], ["Si", 1.881, 0.995, 2.003], ["Si", 5.627, 0.995, 2.013], ["Si", 1.882, 3.77, 2.46], ["Si", 5.637, 3.751, 2.465], ["Si", 5.643, 6.522, 2.832], ["Si", 1.886, 6.51, 2.835], ["Co", 7.518, 5.186, 2.863], ["Co", 3.767, 5.181, 2.875], ["Si", 5.656, 9.052, 2.892], ["Si", 1.896, 9.036, 2.892], ["Co", 7.543, 10.158, 3.488], ["Co", 3.768, 10.147, 3.499], ["Si", 1.906, 11.567, 3.589], ["Si", 5.654, 11.571, 3.6], ["Si", 7.498, 0.706, 3.85], ["Si", 3.752, 0.704, 3.867], ["Co", 1.863, 2.043, 4.034], ["Co", 5.633, 2.022, 4.062], ["Si", 7.503, 3.319, 4.168], ["Si", 3.755, 3.299, 4.185], ["Si", 7.528, 6.732, 4.56], ["Si", 3.768, 6.729, 4.565], ["Co", 5.65, 8.015, 4.823], ["Co", 1.89, 8.009, 4.829], ["Si", 7.58, 11.36, 5.385], ["Si", 3.79, 11.385, 5.389], ["Si", 5.69, 0.544, 5.75], ["Co", 7.522, 4.891, 5.77], ["Co", 3.768, 4.882, 5.771], ["Si", 5.649, 3.571, 5.785], ["Co", 5.743, 12.519, 5.795], ["Si", 1.875, 3.568, 5.82], ["Si", 1.543, 0.922, 5.839], ["Co", 1.934, 12.636, 5.84], ["Si", 3.766, 8.99, 6.032], ["Si", 7.55, 8.973, 6.06], ["Si", 5.645, 6.152, 6.21], ["Si", 1.888, 6.161, 6.238], ["O", 2.904, 0.592, 6.684], ["Si", 1.922, 10.608, 6.946], ["Si", 5.662, 10.6, 6.958], ["Co", 5.654, 8.422, 7.34], ["Co", 1.905, 8.413, 7.393], ["Si", 7.43, 0.772, 7.66], ["Si", 4.139, 0.7, 7.779], ["Si", 5.679, 2.59, 7.846], ["Si", 7.618, 4.614, 8.03], ["Si", 3.743, 4.61, 8.031], ["Si", 1.867, 2.806, 8.043], ["Co", 1.964, 12.153, 8.502], ["Co", 5.812, 12.085, 8.571], ["Si", 5.666, 6.492, 8.62], ["Si", 1.91, 6.376, 8.655], ["Si", 7.557, 8.204, 8.844], ["Si", 3.786, 8.208, 8.851], ["Co", 3.814, 2.501, 9.139], ["Co", 7.492, 2.499, 9.17], ["Si", 1.935, 9.976, 9.328], ["Si", 5.688, 9.922, 9.33], ["Co", 5.655, 4.279, 9.523], ["Si", 3.848, 11.863, 9.732], ["Si", 7.651, 11.849, 9.783], ["Co", 7.513, 6.069, 9.842], ["Co", 3.819, 6.077, 9.845], ["Si", 0.048, 0.314, 10.171], ["Si", 3.793, 0.301, 10.188], ["Si", 1.912, 2.134, 10.517], ["Si", 5.667, 2.059, 10.549], ["Co", 7.576, 9.688, 10.597], ["Co", 3.805, 9.701, 10.596], ["Si", 3.712, 4.002, 10.907], ["Si", 7.616, 4.002, 10.913], ["Si", 1.91, 5.828, 11.218], ["Si", 5.668, 5.908, 11.282], ["Co", 1.924, 0.044, 11.425], ["Co", 5.684, 0.006, 11.453], ["Si", 3.797, 7.643, 11.592], ["Si", 7.554, 7.634, 11.594], ["Si", 5.685, 9.49, 11.944], ["Si", 1.932, 9.486, 11.948], ["Co", 5.665, 3.748, 12.088], ["Co", 1.91, 3.711, 12.185], ["Si", 3.806, 11.317, 12.292], ["Si", 7.568, 11.287, 12.313], ["Si", 1.933, 13.167, 12.737], ["Si", 5.675, 13.17, 12.739], ["Co", 1.918, 7.384, 12.885], ["Co", 5.675, 7.419, 12.928], ["Si", 5.677, 1.624, 13.096], ["Si", 1.926, 1.606, 13.115], ["Si", 7.531, 3.445, 13.462], ["Si", 3.807, 3.445, 13.464], ["Co", 5.678, 11.061, 13.619], ["Co", 1.933, 11.056, 13.62], ["Si", 5.673, 5.296, 13.828], ["Si", 1.921, 5.29, 13.846], ["Si", 7.562, 7.139, 14.217], ["Si", 3.789, 7.139, 14.219], ["Co", 7.547, 1.343, 14.394], ["Co", 3.817, 1.343, 14.403], ["Si", 1.922, 8.961, 14.581], ["Si", 5.674, 8.982, 14.604]], "upper_crystal": {"fills_the_heights_above_A": 14.766, "vectors_A": [[-3.7586, 0.0, 0.0], [1.8794, -13.4211, 0.0], [0.0, 3.6842, 0.7443]], "atoms_A": [["Co", 5.68, 10.02, 18.86], ["Si", 3.8, 10.283, 17.557], ["Si", 0.042, 10.809, 14.952]]}}, "notes_on_the_results": {"doubts": ["Atoms in the middle between the two boundaries lie up to 0.2 Å from the crystal's sites, so the junction is strained where it meets the perfect crystals, and a longer cell may give other values.", "In r²SCAN, PBEsol and LAK: a crystal's potential in the slab strays from its bulk's by over 0.15 eV somewhere, so the slab may be too short."]}, "run_times": ["relaxations of the guest in the boundary's holes, on the learned potential PET-MAD (236 atoms): 1,407 s on 32 vCPUs (Intel Xeon).", "r²SCAN relaxation of the boundary with its guest, in our DFT code (236 atoms): 255 s on 16 vCPUs (Intel Xeon).", "r²SCAN single points of the grains' perfect crystals, in our DFT code (3 atoms): 8 s on one H200.", "r²SCAN relaxation of the clean boundary, in our DFT code (234 atoms): 9 s on one H200.", "relaxations of the guest in the perfect crystal's holes, on the learned potential PET-MAD (145 atoms): 245 s on 32 vCPUs (AMD EPYC).", "r²SCAN relaxation of the guest in the perfect crystal, in our DFT code, 2 runs (145 atoms): 10 to 15 s each on one H200.", "r²SCAN relaxation of the guest in the perfect crystal, in our DFT code (145 atoms): 12 s on one H100.", "r²SCAN single point of the perfect supercell, in our DFT code, 2 runs (144 atoms): 8 to 59 s each on one H200.", "r²SCAN single point of the guest in the perfect crystal, in our DFT code (145 atoms): 60 s on one H200.", "r²SCAN single point of the guest in the perfect crystal, in our DFT code, 2 runs (145 atoms): 66 to 74 s each on one H100.", "PBEsol relaxation of the bulk, in our DFT code (3 atoms): 7 s on 16 vCPUs (AMD EPYC).", "PBEsol single point of the guest in the perfect crystal, in our DFT code (145 atoms): 47 s on one H100.", "PBEsol single point of the perfect supercell, in our DFT code (144 atoms): 26 s on one H200.", "RPBE relaxation of the bulk, in our DFT code (3 atoms): 10 s on 16 vCPUs (AMD EPYC).", "RPBE single point of the guest in the perfect crystal, in our DFT code (145 atoms): 46 s on one H100.", "RPBE single point of the perfect supercell, in our DFT code (144 atoms): 36 s on one H200.", "r²SCAN single point of the bicrystal with its guests, in our DFT code (236 atoms): 812 s on 32 vCPUs (AMD EPYC).", "r²SCAN single points of the grains' perfect crystals, in our DFT code (3 atoms): 17 s on one H100.", "PBEsol single point of the bicrystal with its guests, in our DFT code (236 atoms): 820 s on 32 vCPUs (AMD EPYC).", "PBEsol single points of the grains' perfect crystals, in our DFT code (3 atoms): 12 s on one H100.", "RPBE single point of the bicrystal with its guests, in our DFT code (236 atoms): 415 s on 32 vCPUs (AMD EPYC).", "RPBE single points of the grains' perfect crystals, in our DFT code (3 atoms): 12 s on one H100.", "r²SCAN single point of the bicrystal, in our DFT code (234 atoms): 55 s on one H100.", "PBEsol single point of the bicrystal, in our DFT code (234 atoms): 28 s on one H100.", "RPBE single point of the bicrystal, in our DFT code (234 atoms): 45 s on one H100.", "r²SCAN transmission in our DFT code, 2 runs (357 to 358 atoms): 182 to 184 s each on one H100.", "PBEsol transmission in our DFT code, 2 runs (357 to 358 atoms): 174 to 177 s each on one H100.", "LAK transmission in our DFT code, 2 runs (357 to 358 atoms): 189 to 200 s each on one H100.", "r²SCAN relaxation of the boundary with its guests taken out again, in our DFT code (234 atoms): 335 s on 16 vCPUs (Intel Xeon 6975P-C)."]}